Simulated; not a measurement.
{"formula": "RbTb2Ag3Te5", "space_group": "Cmcm", "property": "relaxed structure and formation energy", "method": {"name": "r²SCAN+rVV10", "program": "our DFT code"}, "notes": ["A learned potential took the relaxation's first steps, and DFT finished it. No distortion of lower symmetry was looked for, except any that an order of spins or orbitals brings, so the crystal may be unstable against one.", "The values with spin–orbit coupling rest on a further run, with no atom moved. All the others leave it out. In our tests on six compounds, our DFT code and VASP differed by 0.01 eV per atom on average in the coupling's effect on the formation energy.", "The hull is built from a list of measured and predicted phases of these elements, in the same method. Most of those were relaxed by a learned potential and then loosely by DFT, which in a few left the potential's cell as it was.", "A label such as Ag1 counts that element's sites, in the structure's order.", "The formation energy is relative to bcc Rb, fcc Ag, hcp Tb (taken without spin, though weak 5d moments would lower that metal by about 20 meV per atom in r²SCAN with 4f frozen) and trigonal Te.", "Our list of phases has no other structure of this formula, so none was compared.", "Tb is calculated as trivalent, with its 4f electrons held in the core, so their moment and levels are left out. Its PAW file is pslibrary's, regenerated with an added f projector that was set by agreement with VASP.", "Holding 4f in the core leaves false steps in formation energy from one lanthanide to the next. The energy above the hull mostly cancels these steps. A frozen 4f shell overstates the lanthanides' contraction. In our r²SCAN tests against measured cells, insulators' volumes were typically 2% too large with Pr or Nd and 1 to 2% too small with Dy to Tm, against 0.5% too large with Y, La or Lu.", "r²SCAN+rVV10 puts Cu's and Ag's filled d levels too high, so such a compound's gap is typically 0.6 to 1.1 eV too narrow, and can close.", "With spin–orbit coupling a gap in r²SCAN+rVV10 is usually too narrow, so it needn't be nearer the real one than the gap without.", "Its values with spin–orbit coupling are our DFT code's without it, plus the changes that VASP finds in r²SCAN, since our DFT code can't add it with our PAW files that hold 4f electrons in the core."], "structure": {"cell": {"a": 4.531, "b": 15.961, "c": 18.348}, "sites": [["Rb", "4c", 0, 0.0566, 0.25], ["Ag", "4c", 0, 0.3351, 0.25], ["Ag", "8f", 0, 0.4154, 0.5286], ["Tb", "8f", 0, 0.1909, 0.5948], ["Te", "4c", 0, 0.7365, 0.25], ["Te", "8f", 0, 0.1746, 0.0728], ["Te", "8f", 0, 0.4397, 0.1234]], "relaxed_in": "r²SCAN+rVV10", "before_relaxation": {"source": "a measured one from the Crystallography Open Database", "space_group": "Cmcm", "cell": {"a": 4.529, "b": 16.061, "c": 18.32}, "sites": [["Rb", "4c", 0, 0.0577, 0.25], ["Ag", "4c", 0, 0.3365, 0.25], ["Ag", "8f", 0, 0.4155, 0.5313], ["Tb", "8f", 0, 0.1909, 0.5947], ["Te", "4c", 0, 0.7388, 0.25], ["Te", "8f", 0, 0.1757, 0.0728], ["Te", "8f", 0, 0.4385, 0.1219]]}}, "values": {"formation_energy_eV_per_atom": -1.038, "energy_above_hull_meV_per_atom": 0, "band_gap_eV": 1.18, "gap_is_direct": false, "least_direct_gap_eV": 1.32, "density_g_per_cm3": 6.83, "volume_Å3_per_atom": 30.16, "magnetic_order_without_4f_moments": "none", "formation_energy_with_spin_orbit_eV_per_atom": -1.026, "band_gap_with_spin_orbit_eV": 1.0, "least_direct_gap_with_spin_orbit_eV": 1.14, "dimensions_of_bonding": 3, "is_polar": false, "nearest_neighbours_Å": {"Ag–Te": 2.76, "Tb–Te": 3.07, "Rb–Te": 3.66}, "neighbours": {"Rb": "8 Te (2 at 3.66, 4 at 3.74 and 2 at 3.76 Å)", "Ag1": "4 Te (2 at 2.76 and 2 at 2.86 Å) and 4 Tb at 3.66 Å [AgTe₄ tetrahedron]", "Ag2": "4 Te (2 at 2.80, 1 at 2.82 and 1 at 2.89 Å), 1 Ag at 2.90 Å and 2 Tb at 3.62 Å [AgTe₄ tetrahedron, angles 104 to 119°]", "Tb": "6 Te at 3.07 to 3.15 Å and 4 Ag (2 at 3.62 and 2 at 3.66 Å) [TbTe₆ octahedron, angles 82 to 96°]", "Te1": "2 Ag at 2.76 Å (110° apart), 2 Tb at 3.07 Å and 2 Rb at 3.66 Å", "Te2": "2 Ag at 2.80 Å (108° apart), 3 Tb (1 at 3.09 and 2 at 3.15 Å) and 1 Rb at 3.76 Å", "Te3": "3 Ag (1 at 2.82, 1 at 2.86 and 1 at 2.89 Å), 2 Tb at 3.12 Å and 2 Rb at 3.74 Å"}, "lowest_mixture_of_other_formulas": [{"formula": "TbAgTe2", "space_group": "P-42_1m", "share_of_atoms": 0.364, "formation_energy_eV_per_atom": -1.084, "structure_is_from": "the Materials Project"}, {"formula": "RbTbTe2", "space_group": "R-3m", "share_of_atoms": 0.364, "formation_energy_eV_per_atom": -1.657, "structure_is_by_analogy": true}, {"formula": "Ag2Te", "space_group": "P2_1/c", "share_of_atoms": 0.273, "formation_energy_eV_per_atom": -0.081, "structure_is_from": "the Materials Project"}], "energy_above_that_mixture_meV_per_atom": -19}, "measured": ["Measured at an unlisted temperature: a = 4.529 Å, b = 16.061 Å and c = 18.320 Å (Meng et al., Inorganic Chemistry, 2014; COD 4340031). The relaxed volume is 0.4% smaller. In the measured cell, the relaxed fractional coordinates put every atom within 0.05 Å of its measured place.", "Measured: volume 30.29 Å³/atom (293 K, diffraction)."], "notes_on_the_results": {"notes": ["Through its 4 Te, Ag1 shares edges with 4 Tb, and corners with 6 Ag (Ag–Te–Ag 110 to 163°). Through its 4 Te, Ag2 shares edges with 1 Ag and 3 Tb, and corners with 4 Ag (Ag–Te–Ag 108 to 163°) and 4 Tb. Through its 6 Te, Tb shares edges with 5 Ag and 4 Tb, and corners with 4 Ag and 1 Tb (Tb–Te–Tb 136°). That count leaves out Rb.", "The relaxed crystal is itself among the listed phases, one from the Materials Project, and the Materials Project or the COD lists a sample in its space group.", "No moments survive from a start with parallel spins.", "The band gap is indirect, from Γ to the zone-boundary point k = (0, 1, 0). The least direct gap lies at Γ. Here k is in the reciprocal axes of the conventional cell.", "In VASP's r²SCAN, the gap with spin–orbit coupling is 1.04 eV, against 1.22 eV without it. Its band edges weren't searched for again with spin–orbit coupling, so its gap with that may be too wide."], "on_the_method": {"known_error": "On compounds with a large volume per atom in our tests, it missed measured formation enthalpies by 0.06 eV per atom and volumes by 1.7% on average. Its competing phases and elements may have used any of our builds. Put on one zero, their energies agreed within 0.13 meV per atom in nine of ten, but about one magnetic run in fifty ended in another state."}}, "run_times": {"relaxation_and_ground_state": ["The learned potential PET-OMat, first guess at the structure, which DFT may not use (22 atoms): 8 s on 4 vCPUs (AMD EPYC).", "Our DFT code, r²SCAN+rVV10 single point, 2 runs (22 atoms): 65 s (20 k-points, spin-polarised) and 66 s (54 k-points) on 4 vCPUs.", "Our DFT code, r²SCAN+rVV10 relaxation (22 atoms, 20 k-points, 5 steps): 40 s on 4 vCPUs (Intel Xeon 6975P-C).", "Our DFT code, r²SCAN+rVV10 single point with band energies (22 atoms, 20 k-points, bands at 29 k-points): 14 s on 16 vCPUs (AMD EPYC).", "Our DFT code, r²SCAN+rVV10 single point with band energies (22 atoms, 20 k-points, bands at 8 k-points): 70 s on 4 vCPUs (Intel Xeon Platinum 8375C)."]}}